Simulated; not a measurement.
{"formula": "ZrAsSe", "space_group": "Immm", "property": "electric field gradients and quadrupole couplings", "method": {"name": "r²SCAN", "program": "dft", "known_error": "In our tests on 74 crystals, 83 quadrupole couplings of various elements lay typically 10% from the measured ones, and within 25% four times in five, though small ones can be far off."}, "notes": ["The gradients are for atoms at rest. Vzz is the tensor's principal value of largest size. A coupling is the size of eQVzz/h, for the isotope's tabulated quadrupole moment Q (Stone, IAEA, INDC(NDS)-0833, 2021)."], "caution": "Some of these results are doubtful; see the notes after them.", "structure": {"cell": {"a": 3.685, "b": 5.233, "c": 12.853}, "sites": [["Zr", "4i", 0, 0, 0.3681], ["As", "4g", 0, 0.2377, 0], ["Se", "4j", 0.5, 0, 0.2106]], "relaxed_in": "r²SCAN", "starting_structure": "a calculated one from the Alexandria database"}, "values": {"sites": {"Zr": {"Vzz_1e21_V_per_m2": -3.13, "asymmetry": 0.46, "isotope": "91Zr", "quadrupole_coupling_size_MHz": 13.3, "highest_NQR_line_MHz": 3.84}, "As": {"Vzz_1e21_V_per_m2": 21.1, "asymmetry": 0.38, "Vzz_axis": "along b (towards a neighbouring As)", "isotope": "75As", "quadrupole_coupling_size_MHz": 158, "highest_NQR_line_MHz": 81.0}, "Se": {"Vzz_1e21_V_per_m2": 0.92, "asymmetry": 0.67}}}, "ground_state": {"method": "r²SCAN", "program": "dft", "energy_above_hull_meV_per_atom": 0, "magnetic_order": "none"}, "notes_on_the_results": {"notes": ["By Löwdin's projections, As's p orbital along the axis of Vzz holds 0.97 electrons, and the two across it 1.31 each on average. These counts move charge from anions to cations, so they compare only between sites with like neighbours, and to about 0.03 electron. In our tests such counts followed large changes of a gradient, but not always those of about 10%.", "At Zr and Se, a coarser mesh of k-points may change the gradient by up to a quarter, or by 0.04 × 10²¹ V/m² where it is small."]}, "run_times": {"this_property": ["r²SCAN single point with electric field gradients, 2 runs (6 atoms): 10 s (1,600 k-points) and 18 s (3,888 k-points) on 16 vCPUs (AMD EPYC).", "r²SCAN single point (6 atoms, 800 k-points): 26 s on 4 vCPUs (AMD EPYC).", "Together these used 9.2 vCPU-minutes."]}}